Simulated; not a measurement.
{"formula": "MnNpSn2S5", "space_group": "Cmc2_1", "property": "electric field gradients and quadrupole couplings", "method": {"name": "r²SCAN+rVV10", "program": "dft", "known_error": "In our tests on 74 crystals, none a known magnet or with a U, 83 quadrupole couplings lay typically 10% from the measured ones, but small ones can be far off, and in four salts with nearly degenerate d orbitals Fe's Mössbauer splittings were mostly 1.6 to 3 times too large."}, "notes": ["The gradients are for atoms at rest. Vzz is the tensor's principal value of largest size. A coupling is the size of eQVzz/h, for the isotope's tabulated quadrupole moment Q (Stone, IAEA, INDC(NDS)-0833, 2021). A site's number counts its element's sites in the structure's order.", "Spin–orbit coupling is left out, which can move the gradients at and beside Np and Sn. In our tests it moved some heavy elements' by next to nothing, and Bi's in Bi₂Se₃ by over half.", "The gradients are those of the magnetic state, whose order, uneven filling of the orbitals or slight distortion can give a site a gradient or an asymmetry that the structure's symmetry forbids. Where it makes a site's atoms differ, the largest is given. An NQR line leaves out the hyperfine field of that order, which would split it.", "The remaining notes are on the crystal's structure and ground state.", "A partly filled 5f shell has several states in r²SCAN, and a calculation can end in one that is up to 0.1 eV per atom above the lowest, with another gap and another ranking of the magnetic orders.", "The ground state's moments on neptunium are the spins alone, without the orbital moments that spin–orbit coupling brings. The real moments on neptunium, and their order, may be quite different, or they may vanish.", "r²SCAN puts the filled 5f levels of neptunium too high and the empty ones too low, so the real gap may be much wider than r²SCAN's.", "r²SCAN+rVV10 can choose the wrong magnetic order, or give one to a crystal that really has none."], "caution": "Some of these results are doubtful; see the notes after them.", "values": {"sites": {"Mn": {"Vzz_1e21_V_per_m2": -3.3, "asymmetry": 0.89, "Vzz_axis": "towards a neighbouring S", "isotope": "55Mn", "quadrupole_coupling_size_MHz": 26.3, "highest_NQR_line_MHz": 7.09}, "Np": {"Vzz_1e21_V_per_m2": null}, "Sn1": {"Vzz_1e21_V_per_m2": -8.19, "asymmetry": 0.55}, "Sn2": {"Vzz_1e21_V_per_m2": 16.2, "asymmetry": 0.61}, "S1": {"Vzz_1e21_V_per_m2": -5.86, "asymmetry": 0.74, "isotope": "33S", "quadrupole_coupling_size_MHz": 9.83, "highest_NQR_line_MHz": 5.35}, "S2": {"Vzz_1e21_V_per_m2": -6.76, "asymmetry": 0.37, "isotope": "33S", "quadrupole_coupling_size_MHz": 11.4, "highest_NQR_line_MHz": 5.8}, "S3": {"Vzz_1e21_V_per_m2": 2.57, "asymmetry": 0.29, "isotope": "33S", "quadrupole_coupling_size_MHz": 4.31, "highest_NQR_line_MHz": 2.19}, "S4": {"Vzz_1e21_V_per_m2": 6.25, "asymmetry": 0.18, "isotope": "33S", "quadrupole_coupling_size_MHz": 10.5, "highest_NQR_line_MHz": 5.27}, "S5": {"Vzz_1e21_V_per_m2": 4.1, "asymmetry": 0.65, "isotope": "33S", "quadrupole_coupling_size_MHz": 6.88, "highest_NQR_line_MHz": 3.67}}}, "structure": {"cell": {"a": 3.987, "b": 17.998, "c": 12.304}, "sites": [["Mn", "4a", 0, 0.0582, 0], ["Np", "4a", 0, 0.2851, 0.4366], ["Sn", "4a", 0, 0.3734, 0.7911], ["Sn", "4a", 0, 0.403, 0.1713], ["S", "4a", 0, -0.0021, 0.1698], ["S", "4a", 0, 0.1356, 0.4372], ["S", "4a", 0, 0.1851, 0.0754], ["S", "4a", 0, 0.2263, 0.7889], ["S", "4a", 0, 0.4362, 0.3929]], "relaxed_in": "r²SCAN+rVV10", "starting_structure": "a calculated one from the Alexandria database"}, "ground_state": {"method": "r²SCAN+rVV10", "program": "dft", "energy_above_hull_meV_per_atom": 82, "magnetic_order": "antiferromagnetic"}, "notes_on_the_results": {"notes": ["In 10²¹ V/m², Vzz comes out as +24.4 (asymmetry 0.34) at Np. That isn't given as a value, since the f shell may be partly filled, and this calculation can't be relied on for which of its orbitals are filled.", "By Löwdin's projections, Mn's d orbitals hold 5.36 electrons, and dxy + dx²−y² − (dxz + dyz)/2 − dz² is −0.03, with z along the axis of Vzz. These counts move charge from anions to cations, so they compare only between sites with like neighbours, and to about 0.03 electron. A positive imbalance makes Vzz more positive, but uneven p orbitals, which aren't counted, often outweigh it.", "Where the asymmetry is near 1, Vzz's sign and axis say little.", "The remaining notes are on the crystal's structure and ground state.", "In its magnetic order, a distortion shifts atoms by up to 0.01 Å, which is averaged out in the structure that is given."]}, "run_times": {"this_property": ["r²SCAN+rVV10 single point with electric field gradients (36 atoms, 40 k-points, spin-polarised): 4.6 min on 16 vCPUs (Intel Xeon).", "r²SCAN+rVV10 single point (36 atoms, 40 k-points, spin-polarised): 8.1 min on 16 vCPUs (Intel Xeon).", "Together these used 3.4 vCPU-hours."]}}